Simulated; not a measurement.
{"formula": "Ca2GaRhO5", "space_group": "Cmc2_1", "property": "electronic permittivity and Born charges", "method": {"name": "HSE06 perturbation theory, with the ions held, on the structure from r²SCAN", "program": "dft", "known_error": "In our tests of HSE06 on 19 crystals without moments, the electronic permittivity was typically 2% from the measured one, and at worst 35% too low."}, "notes": ["The indices and the reflectance, at normal incidence, hold well below the gap and above the vibrations, and the polarisability is by Clausius and Mossotti's relation. A single permittivity is a mean over directions, and the single index and the reflectance follow from the mean electronic permittivity. The principal indices are listed lowest first, and the birefringence is their spread.", "Tensors have x along a and y in the plane of a and b, and a Born tensor is that of the atom at its site's listed position, with a row for each direction of the field. An element's sites are numbered in the structure's order.", "The structure's stability wasn't tested in HSE06.", "The remaining notes are on the crystal's structure and ground state.", "In our tests on compounds of Rh, Ir, Pd, Pt or Au with oxygen or a halogen, the gap in r²SCAN was typically 30 to 50% narrower than HSE06's, which may itself be too wide."], "values": {"electronic_permittivity": 4.4, "refractive_index": 2.1, "principal_refractive_indices": [1.955, 2.108, 2.219], "birefringence": 0.263, "reflectance_below_the_gap": 0.125, "electronic_polarisability_Å3_per_formula_unit": 13.4, "electronic_permittivity_tensor": [[4.92, 0, 0], [0, 4.44, 0], [0, 0, 3.82]], "born_charges_e": [{"site": "Ca1", "mean": 2.53, "tensor": [[2.34, 0, 0], [0, 2.69, 0.17], [0, 0.41, 2.56]]}, {"site": "Ca2", "mean": 2.55, "tensor": [[2.38, 0, 0], [0, 2.38, -0.06], [0, 0.13, 2.9]]}, {"site": "Ga", "mean": 3.08, "tensor": [[2.8, 0, 0], [0, 4.0, 0.06], [0, 0.21, 2.43]]}, {"site": "Rh", "mean": 2.4, "tensor": [[3.78, 0, 0], [0, 2.32, -0.07], [0, -0.05, 1.1]]}, {"site": "O1", "mean": -2.02, "tensor": [[-1.93, 0, 0], [0, -2.88, -0.01], [0, -0.06, -1.25]]}, {"site": "O2", "mean": -2.1, "tensor": [[-3.04, 0, 0], [0, -1.22, -0.01], [0, 0.08, -2.04]]}, {"site": "O3", "mean": -2.02, "tensor": [[-2.8, 0, 0], [0, -1.56, -0.02], [0, -0.14, -1.71]]}, {"site": "O4", "mean": -2.28, "tensor": [[-1.57, 0, 0], [0, -3.55, -0.28], [0, -0.29, -1.73]]}, {"site": "O5", "mean": -2.13, "tensor": [[-1.96, 0, 0], [0, -2.16, -0.14], [0, 0.04, -2.27]]}]}, "structure": {"cell": {"a": 3.219, "b": 12.875, "c": 10.188}, "sites": [["Ca", "4a", 0, 0.0976, 0], ["Ca", "4a", 0, 0.1455, 0.3691], ["Ga", "4a", 0, 0.466, 0.2206], ["Rh", "4a", 0, 0.2193, 0.642], ["O", "4a", 0, 0.0616, 0.6294], ["O", "4a", 0, 0.2726, 0.011], ["O", "4a", 0, 0.3085, 0.2651], ["O", "4a", 0, 0.3823, 0.6697], ["O", "4a", 0, 0.4961, 0.8931]], "relaxed_in": "r²SCAN", "starting_structure": "a calculated one from the Alexandria database"}, "ground_state": {"method": "r²SCAN", "program": "dft", "energy_above_hull_meV_per_atom": 28, "magnetic_order": "none"}, "run_times": {"this_property": ["HSE06 single point (18 atoms, 24 k-points): 20 s on 16 vCPUs (AMD EPYC).", "HSE06 DFPT permittivity and Born charges with their ground state (18 atoms, 24 k-points, further k-points of its own for the field's response): 86 s on 16 vCPUs (AMD EPYC).", "Together these used 28 vCPU-minutes."]}}